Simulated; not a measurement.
{"formula": "Ge2ON2", "space_group": "Cc", "property": "band gap", "method": {"name": "HSE06, without phonons or spin–orbit coupling, but for the values that name the coupling", "program": "dft", "known_error": "In our tests on crystals other than halides to which it gave 4 to 6 eV, HSE06 missed 14 measured band gaps by 0.4 eV on average, nearly always too narrow, and 28 edges of absorption by as much, either way."}, "notes": ["Coordinates of k are in the reciprocal axes of the conventional cell."], "caution": "The crystal's structure or ground state is in some doubt; see the notes after the results.", "values": {"band_gap_eV": 4.25, "gap_type": "indirect", "valence_top_at": "zone-boundary point k = (0.5, 0.5, 0)", "conduction_bottom_at": "Γ", "least_direct_gap_eV": 4.45, "least_direct_gap_at": "Γ", "band_gap_with_spin_orbit_eV": 4.25}, "structure": {"cell": {"a": 9.84, "b": 5.405, "c": 5.899, "beta": 122.33}, "sites": [["Ge", "4a", 0, 0.0728, 0], ["Ge", "4a", 0.1722, 0.4167, 0.491], ["O", "4a", 0.1697, 0.1238, 0.6235], ["N", "4a", 0.0807, 0.3833, 0.1259], ["N", "4a", 0.3807, 0.4798, 0.1396]], "relaxed_in": "r²SCAN", "starting_structure": "a calculated one from the Alexandria database"}, "ground_state": {"method": "r²SCAN", "program": "dft", "energy_above_hull_meV_per_atom": 36, "band_gap_eV": 3.2, "magnetic_order": "none"}, "notes_on_the_results": {"notes": ["Spin–orbit coupling doesn't change the gap in r²SCAN on this structure, and so is taken not to change HSE06's.", "The remaining notes are on the crystal's structure and ground state.", "Another structure of this formula, a measured one (COD 1001224) in space group Cmc2_1, lies 31 meV per atom below the crystal."]}, "run_times": {"this_property": ["HSE06 single point with band energies (10 atoms, 48 k-points, bands at 2 k-points): 14 s on 16 vCPUs (AMD EPYC).", "r²SCAN+SOC single point with band energies (10 atoms, 72 k-points, with a search for the band edges over many further k-points): 19 s on 16 vCPUs (AMD EPYC).", "Together these used 8.8 vCPU-minutes.", "Of these, the runs added for a study of the band edges with spin–orbit coupling (methods run: r²SCAN+SOC) used 5.1 vCPU-minutes.", "A calculation may also rest on runs that weren't added for it."]}}